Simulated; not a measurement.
{"formula": "MgZnCoF6", "space_group": "P-31c", "property": "orbital make-up of the electronic states", "method": {"name": "r²SCAN+U (U = 2.3 eV on Co), with Löwdin's projections of the states", "program": "our DFT code", "known_error": "In our tests on eleven compounds of Cr to Ni, VASP's U, which acts on other orbitals than our DFT code's, gave the d states 1 to 9 points more of the valence edge, in one made the lowest empty state another band's, and moved the d states' centre up by up to 0.4 eV and the anion's p down by up to 0.6 in the five where those were compared, while another choice of orbitals often changes a share by 10 to 60% of itself."}, "notes": ["Our DFT code projects the states on free atoms' orbitals, made orthogonal by Löwdin's method, and our own script averages over energy, so counts and shares are approximate.", "A shell's centre is the mean energy of the middle 80% of its filled states, over all its element's atoms, and its marks are the means around their 10% and 90% points. Its count includes its share of the bonds, so a formally empty shell has one too.", "What a shell has below the lowest energy that is counted, as in the 2s bands of N, O and F, is left out, so its count can be short.", "In our tests against measurement (in arXiv:1505.05245 and arXiv:2007.11150), r²SCAN put the d states of Zn and Cd 1.6 to 3.2 eV too high.", "Energies are from the valence-band top, and states are counted down to −12 eV, or −17 for Zn 3d. A shell may have gaps between its marks, so its centre is a mean and needn't be a level. Weight in a distant band can pull a mark far out, and the centre too.", "The U lowers the filled states of the shell that it acts on and raises the empty ones, so these figures depend on its size.", "The shares of the highest filled and the lowest empty state are means over any states that are degenerate with them. Those within 0.3 eV can differ, since a flatter band nearby can outweigh that state.", "The rest of the states lies in shells that aren't named, such as most elements' outer s, or in no orbital, as between the atoms. Most metals' empty p shells aren't projected on, so their neighbours' counts and shares take in part of that weight.", "The remaining notes are on the crystal's structure and ground state.", "In our tests on five chlorides and bromides, the gap in r²SCAN with a U was up to 1.5 eV too narrow. We have tested no fluoride, whose gap may be several eV too narrow.", "r²SCAN+U can choose the wrong magnetic order, or give one to a crystal that really has none."], "caution": "The crystal's structure or ground state is in some doubt; see the notes after the results.", "values": {"filled_shells": {"Zn 3d": {"electrons_per_atom": 10.0, "centre_eV": -3.97, "lower_mark_eV": -5.6, "upper_mark_eV": -1.8}, "Co 3d": {"electrons_per_atom": 7.1, "centre_eV": -2.01, "lower_mark_eV": -5.3, "upper_mark_eV": 0.0}, "F 2p": {"electrons_per_atom": 5.8, "centre_eV": -3.8, "lower_mark_eV": -5.7, "upper_mark_eV": -1.9}}, "shares_within_0.3_eV_of_the_valence_band_top_percent": {"Co 3d": 87, "F 2p": 12, "the rest": 1}, "shares_within_0.3_eV_of_the_conduction_band_bottom_percent": {"Co 3d": 96, "F 2p": 3, "the rest": 1}, "shares_of_the_highest_filled_state_percent": {"Co 3d": 84, "F 2p": 15}, "shares_of_the_lowest_empty_state_percent": {"Co 3d": 97, "F 2p": 2, "the rest": 2}, "other_spins_edge_below_the_valence_band_top_eV": 0.8, "other_spins_edge_above_the_conduction_band_bottom_eV": 0.22, "top_and_bottom_have_opposite_spins": false}, "structure": {"cell": {"a": 5.124, "c": 8.819}, "sites": [["Mg", "2b", 0, 0, 0], ["Zn", "2c", "1/3", "2/3", 0.25], ["Co", "2d", "2/3", "1/3", 0.25], ["F", "12i", -0.0023, 0.3256, 0.6274]], "relaxed_in": "r²SCAN+U (U = 2.3 eV on Co)", "starting_structure": "a calculated one from the Alexandria database"}, "ground_state": {"method": "r²SCAN+U", "program": "our DFT code", "energy_above_hull_meV_per_atom": 34, "magnetic_order": "ferromagnetic", "kind_of_order_is_decided_in_this_method": false}, "notes_on_the_results": {"notes": ["The remaining notes are on the crystal's structure and ground state.", "The magnetic order is undecided, since the lowest states are too close to rank with confidence.", "The electrons with a U may settle in several states, and this is the lowest that a search found in this cell."]}, "run_times": {"this_property": ["Our DFT code, r²SCAN+U single point with density of states (18 atoms, 108 k-points, 1,183-point k-mesh for the density of states, spin-polarised): 33 s on 16 vCPUs (AMD EPYC)."]}}